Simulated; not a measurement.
{"formula": "Ca9O2F14", "space_group": "P-3", "property": "large polarons", "method": {"name": "r²SCAN, by Fröhlich's model and Feynman's solution of it, from the band masses, the Born charges and the vibrations at Γ", "program": "dft", "known_error": "In our tests on six simple semiconductors and halides, the electrons' coupling lay within 20% of the value that follows from measurements in five (listed by Devreese, arXiv:cond-mat/0004497) and was half of it in CuCl (whose measured phonon we took from memory), and holes, edges of d or f bands and compounds of Pb, Bi or Po weren't tested."}, "notes": ["Masses are in electron masses, at the polar phonons' energy from each band edge, and α is the Fröhlich coupling. The model leaves out short-range forces, which can trap a carrier whatever its α.", "The remaining notes are on the crystal's structure and ground state.", "The gap of a halide in r²SCAN is typically 25 to 35% too narrow, by our tests."], "values": {"electron_frohlich_coupling": 3.8, "electron_polaron_binding_meV": 224, "electron_polaron_mass_m_e": 1.5, "hole_frohlich_coupling": null, "hole_polaron_binding_meV": null, "hole_polaron_mass_m_e": null, "mean_longitudinal_polar_phonon_meV": 56}, "structure": {"cell": {"a": 6.71, "c": 9.316}, "sites": [["Ca", "1a", 0, 0, 0], ["Ca", "2d", "1/3", "2/3", 0.0259], ["Ca", "6g", 0.0464, 0.3489, 0.3385], ["O", "2d", "1/3", "2/3", 0.2572], ["F", "2c", 0, 0, 0.2553], ["F", "6g", 0.043, 0.6878, 0.9088], ["F", "6g", 0.0613, 0.3761, 0.5901]], "relaxed_in": "r²SCAN", "starting_structure": "a calculated one from the Alexandria database"}, "ground_state": {"method": "r²SCAN", "program": "dft", "energy_above_hull_meV_per_atom": 44, "magnetic_order": "none"}, "notes_on_the_results": {"notes": ["ε∞ is 2.28 and ε₀ is 7.45, and 1/ε∞ − 1/ε₀, as a mean over directions, is 0.305. The longitudinal polar modes that screen most lie between 38 and 70 meV.", "Electrons, at Γ: the conductivity mass is 0.62, and α uses ⟨√m⟩² = 0.62. Summed over the polar modes, α is 3.80, and with a mean phonon of 56 meV the length √(ħ/2mω) is 10.5 Å. The polaron is bound by 224 meV, and its mass is 1.5.", "Holes, at Γ: their bands are flat in some direction, so they have no mass, and the model doesn't apply."]}, "run_times": {"this_property": ["r²SCAN DFPT Γ-point phonons, permittivity and Born charges with their ground state (25 atoms, 24 k-points, further k-points of its own for the field's response): 62 s on 16 vCPUs (Intel Xeon).", "r²SCAN single point with band energies (25 atoms, 24 k-points, bands at 77 k-points): 8 s on 16 vCPUs (AMD EPYC).", "Together these used 19 vCPU-minutes."]}}